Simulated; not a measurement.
{"formula": "Ba2Zn2(PO4)2(TeO3)", "space_group": "P2_1/c", "property": "electric field gradients and quadrupole couplings", "method": {"name": "r²SCAN", "program": "dft", "known_error": "In our tests on 74 crystals, 83 quadrupole couplings of various elements lay typically 10% from the measured ones, and within 25% four times in five, though small ones can be far off."}, "notes": ["The gradients are for atoms at rest. Vzz is the tensor's principal value of largest size. A coupling is the size of eQVzz/h, for the isotope's tabulated quadrupole moment Q (Stone, IAEA, INDC(NDS)-0833, 2021). A site's number counts its element's sites in the structure's order.", "Spin–orbit coupling is left out, which can move the gradients at and beside Te. In our tests it moved some heavy elements' by next to nothing, and Bi's in Bi₂Se₃ by over half.", "The remaining notes are on the crystal's structure and ground state.", "The gap in r²SCAN is typically 20 to 30% too narrow, by our tests."], "caution": "Some of these results are doubtful; see the notes after them.", "structure": {"cell": {"a": 7.031, "b": 16.15, "c": 9.805, "beta": 106.03}, "sites": [["Ba", "4e", 0.2231, 0.2398, 0.3865], ["Ba", "4e", 0.241, 0.5943, 0.9637], ["Zn", "4e", 0.0689, 0.5438, 0.3002], ["Zn", "4e", 0.3173, 0.6441, 0.5809], ["P", "4e", 0.274, 0.1013, 0.6641], ["P", "4e", 0.2956, 0.7139, 0.2733], ["Te", "4e", 0.3329, 0.0556, 0.1125], ["O", "4e", 0.1195, 0.6529, 0.2248], ["O", "4e", 0.1272, 0.1738, 0.626], ["O", "4e", 0.1436, 0.1321, 0.0326], ["O", "4e", 0.1516, 0.0197, 0.6557], ["O", "4e", 0.2125, 0.6995, 0.7175], ["O", "4e", 0.2123, 0.0189, 0.2514], ["O", "4e", 0.2396, 0.5379, 0.4895], ["O", "4e", 0.3674, 0.7193, 0.4368], ["O", "4e", 0.3951, 0.0944, 0.5572], ["O", "4e", 0.4051, 0.1124, 0.8186], ["O", "4e", 0.4609, 0.6872, 0.2094]], "relaxed_in": "r²SCAN", "starting_structure": "a measured one from the Crystallography Open Database"}, "values": {"sites": {"Ba1": {"Vzz_1e21_V_per_m2": -4.95, "asymmetry": 0.72, "isotope": "137Ba", "quadrupole_coupling_size_MHz": 28.2, "highest_NQR_line_MHz": 15.3}, "Ba2": {"Vzz_1e21_V_per_m2": -8.05, "asymmetry": 0.5, "isotope": "137Ba", "quadrupole_coupling_size_MHz": 45.9, "highest_NQR_line_MHz": 23.9}, "Zn1": {"Vzz_1e21_V_per_m2": 3.89, "asymmetry": 0.75, "Vzz_axis": "at 80° to its shortest bond (to O)", "isotope": "67Zn", "quadrupole_coupling_size_MHz": 11.5, "highest_NQR_line_MHz": 3.17}, "Zn2": {"Vzz_1e21_V_per_m2": -5.13, "asymmetry": 0.47, "Vzz_axis": "at 17° to its shortest bond (to O)", "isotope": "67Zn", "quadrupole_coupling_size_MHz": 15.1, "highest_NQR_line_MHz": 4.37}, "P1": {"Vzz_1e21_V_per_m2": -1.72, "asymmetry": 0.93}, "P2": {"Vzz_1e21_V_per_m2": -1.48, "asymmetry": 0.43}, "Te": {"Vzz_1e21_V_per_m2": -51.2, "asymmetry": 0.37}, "O1": {"Vzz_1e21_V_per_m2": 9.01, "asymmetry": 0.37, "isotope": "17O", "quadrupole_coupling_size_MHz": 5.58, "highest_NQR_line_MHz": 1.63}, "O2": {"Vzz_1e21_V_per_m2": 7.48, "asymmetry": 0.05, "isotope": "17O", "quadrupole_coupling_size_MHz": 4.63, "highest_NQR_line_MHz": 1.39}, "O3": {"Vzz_1e21_V_per_m2": 11.1, "asymmetry": 0.11, "isotope": "17O", "quadrupole_coupling_size_MHz": 6.9, "highest_NQR_line_MHz": 2.07}, "O4": {"Vzz_1e21_V_per_m2": 8.73, "asymmetry": 0.29, "isotope": "17O", "quadrupole_coupling_size_MHz": 5.41, "highest_NQR_line_MHz": 1.6}, "O5": {"Vzz_1e21_V_per_m2": 8.75, "asymmetry": 0.45, "isotope": "17O", "quadrupole_coupling_size_MHz": 5.42, "highest_NQR_line_MHz": 1.57}, "O6": {"Vzz_1e21_V_per_m2": 10.1, "asymmetry": 0.41, "isotope": "17O", "quadrupole_coupling_size_MHz": 6.24, "highest_NQR_line_MHz": 1.82}, "O7": {"Vzz_1e21_V_per_m2": -9.89, "asymmetry": 0.83, "isotope": "17O", "quadrupole_coupling_size_MHz": 6.12, "highest_NQR_line_MHz": 1.66}, "O8": {"Vzz_1e21_V_per_m2": 8.98, "asymmetry": 0.34, "isotope": "17O", "quadrupole_coupling_size_MHz": 5.56, "highest_NQR_line_MHz": 1.63}, "O9": {"Vzz_1e21_V_per_m2": 7.55, "asymmetry": 0.11, "isotope": "17O", "quadrupole_coupling_size_MHz": 4.67, "highest_NQR_line_MHz": 1.4}, "O10": {"Vzz_1e21_V_per_m2": 9.3, "asymmetry": 0.15, "isotope": "17O", "quadrupole_coupling_size_MHz": 5.76, "highest_NQR_line_MHz": 1.72}, "O11": {"Vzz_1e21_V_per_m2": 8.01, "asymmetry": 0.09, "isotope": "17O", "quadrupole_coupling_size_MHz": 4.96, "highest_NQR_line_MHz": 1.48}}}, "ground_state": {"method": "r²SCAN", "program": "dft", "energy_above_hull_meV_per_atom": 0, "magnetic_order": "none"}, "notes_on_the_results": {"notes": ["Where the asymmetry is near 1, Vzz's sign and axis say little."]}, "run_times": {"this_property": ["r²SCAN single point with electric field gradients (72 atoms, 40 k-points): 42 s on 16 vCPUs (AMD EPYC)."]}}